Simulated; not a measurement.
{"formula": "Y2Cu2In3", "space_group": "C2/m", "property": "electric field gradients and quadrupole couplings", "method": {"name": "r²SCAN", "program": "dft", "known_error": "In our tests on 74 crystals, 83 quadrupole couplings of various elements lay typically 10% from the measured ones, and within 25% four times in five, though small ones can be far off."}, "notes": ["The gradients are for atoms at rest. Vzz is the tensor's principal value of largest size. A coupling is the size of eQVzz/h, for the isotope's tabulated quadrupole moment Q (Stone, IAEA, INDC(NDS)-0833, 2021). A site's number counts its element's sites in the structure's order.", "Spin–orbit coupling is left out, which can move the gradients at and beside In. In our tests it moved some heavy elements' by next to nothing, and Bi's in Bi₂Se₃ by over half.", "At Y, In1 and In2, a coarser mesh of k-points may change the gradient by up to a quarter, or by 0.04 × 10²¹ V/m² where it is small."], "structure": {"cell": {"a": 10.661, "b": 4.25, "c": 7.308, "beta": 115.32}, "sites": [["Y", "4i", 0.3546, 0, 0.2081], ["Cu", "4i", 0.3504, 0, 0.7908], ["In", "2a", 0, 0, 0], ["In", "4i", 0.1244, 0, 0.446]], "relaxed_in": "r²SCAN", "starting_structure": "a calculated one from the Alexandria database"}, "values": {"sites": {"Y": {"Vzz_1e21_V_per_m2": 1.88, "asymmetry": 0.38}, "Cu": {"Vzz_1e21_V_per_m2": 2.19, "asymmetry": 0.78, "Vzz_axis": "at 28° to its shortest bond (to In)", "isotope": "63Cu", "quadrupole_coupling_size_MHz": 11.7, "highest_NQR_line_MHz": 6.39}, "In1": {"Vzz_1e21_V_per_m2": 8.97, "asymmetry": 0.47, "isotope": "115In", "quadrupole_coupling_size_MHz": 167, "highest_NQR_line_MHz": 27.4}, "In2": {"Vzz_1e21_V_per_m2": 8.2, "asymmetry": 0.19, "isotope": "115In", "quadrupole_coupling_size_MHz": 153, "highest_NQR_line_MHz": 25.4}}}, "ground_state": {"method": "r²SCAN", "program": "dft", "energy_above_hull_meV_per_atom": 64, "magnetic_order": "none"}, "notes_on_the_results": {"notes": ["By Löwdin's projections, Cu's d orbitals hold 9.71 electrons, and dxy + dx²−y² − (dxz + dyz)/2 − dz² is +0.02, with z along the axis of Vzz. These counts move charge from anions to cations, so they compare only between sites with like neighbours, and to about 0.03 electron. A positive imbalance makes Vzz more positive, but uneven p orbitals, which aren't counted, often outweigh it."]}, "run_times": {"this_property": ["r²SCAN single point with electric field gradients, 2 runs (7 atoms): 19 s (1,323 k-points) and 26 s (2,673 k-points) on 16 vCPUs (AMD EPYC).", "r²SCAN single point (7 atoms, 672 k-points): 10 s on 16 vCPUs (AMD EPYC).", "Together these used 15 vCPU-minutes."]}}